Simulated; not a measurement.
{"formula": "FeRh2Ir9", "space_group": "P4/mmm", "property": "relaxed structure and formation energy", "method": {"name": "r²SCAN", "program": "our DFT code", "known_error": "On magnetic metals in our tests, it missed measured formation enthalpies by 0.08 eV per atom and volumes by 2% on average. Its competing phases and elements may have used any of our builds. Put on one zero, their energies agreed within 0.13 meV per atom in nine of ten, but about one magnetic run in fifty ended in another state."}, "notes": ["A learned potential took the relaxation's first steps, and DFT finished it. No distortion of lower symmetry was looked for, except any that an order of spins or orbitals brings, so the crystal may be unstable against one.", "The values with spin–orbit coupling rest on a further run, with no atom moved and the spins started along c. All the others leave it out. In our tests on six compounds, our DFT code and VASP differed by 0.01 eV per atom on average in the coupling's effect on the formation energy.", "The hull is built from a list of measured and predicted phases of these elements, in the same method. Most of those were relaxed by a learned potential and then loosely by DFT, which in a few left the potential's cell as it was.", "In our tests the cohesive energies of 22 transition metals missed by 0.4 eV per atom on average, and a compound carries its elements' errors in proportion.", "The states at the Fermi level are averaged over about 0.1 eV.", "A label such as Ir1 counts that element's sites, in the structure's order.", "The formation energy is relative to ferromagnetic bcc Fe, fcc Rh and fcc Ir.", "Our list of phases has no other structure of this formula, so none was compared.", "r²SCAN puts the magnetic metals Cr, Fe and Co too low in energy beside many of their compounds, so one that has been made can seem unstable, most of all where that element is among its competing phases. In our tests, the formation energies of CoSb, Co₂P, Zr₂Co, HfCo₂, FeGe, FeSi and Cr₃Si lay about 0.1 to 0.2 eV per atom above measured ones, but those of Pt's alloys with Cr or Fe (CrPt₃, FePt, FePt₃ and Fe₃Pt) lay about as far below.", "r²SCAN can give a metal moments that are too large, or that the real one lacks, and can choose the wrong order."], "values": {"formation_energy_eV_per_atom": -0.036, "energy_above_hull_meV_per_atom": 22, "cohesive_energy_eV_per_atom": 6.67, "band_gap_eV": 0.0, "states_at_fermi_level_per_eV_per_atom": 0.88, "unenhanced_sommerfeld_coefficient_mJ_per_K2_per_mol_of_atoms": 2.07, "density_g_per_cm3": 19.72, "volume_Å3_per_atom": 13.97, "magnetic_order": "antiferromagnetic", "kind_of_order_is_decided_in_this_method": true, "net_moment_μB_per_formula_unit": 0.0, "formation_energy_with_spin_orbit_eV_per_atom": -0.047, "band_gap_with_spin_orbit_eV": 0.0, "states_at_fermi_level_with_spin_orbit_per_eV_per_atom": 0.87, "dimensions_of_bonding": 3, "is_polar": false, "nearest_neighbours_Å": {"Fe–Ir": 2.69, "Ir–Ir": 2.69, "Rh–Ir": 2.7}, "neighbours": {"Fe": "12 Ir (8 at 2.69 and 4 at 2.70 Å) [cuboctahedron]", "Rh": "12 Ir (8 at 2.70 and 4 at 2.72 Å) [cuboctahedron]", "Ir1": "8 Ir at 2.69 Å and 4 Fe at 2.70 Å [cuboctahedron]", "Ir2": "4 Rh at 2.70 Å and 8 Ir (4 at 2.70 and 4 at 2.71 Å) [cuboctahedron]", "Ir3": "4 Rh at 2.70 Å and 8 Ir at 2.71 Å [cuboctahedron]", "Ir4": "2 Fe at 2.69 Å, 8 Ir (2 at 2.69, 4 at 2.70 and 2 at 2.71 Å) and 2 Rh at 2.72 Å [cuboctahedron]"}, "shortest_distances_of_other_pairs_Å": {"Rh–Rh": 3.81, "Fe–Fe": 3.82, "Fe–Rh": 3.83}, "lowest_mixture_of_other_formulas": [{"formula": "FeIr7", "space_group": "Fm-3m", "share_of_atoms": 0.518, "formation_energy_eV_per_atom": -0.071, "structure_is_from": "Alexandria"}, {"formula": "RhIr2", "space_group": "Immm", "share_of_atoms": 0.444, "formation_energy_eV_per_atom": -0.027, "structure_is_from": "Alexandria"}, {"formula": "FeRh", "space_group": "Pm-3m", "share_of_atoms": 0.037, "formation_energy_eV_per_atom": -0.235, "structure_is_from": "the Materials Project"}], "energy_above_that_mixture_meV_per_atom": 22}, "structure": {"cell": {"a": 3.824, "c": 11.469}, "sites": [["Fe", "1a", 0, 0, 0], ["Rh", "2g", 0, 0, 0.3337], ["Ir", "1c", 0.5, 0.5, 0], ["Ir", "2e", 0, 0.5, 0.5], ["Ir", "2h", 0.5, 0.5, 0.3326], ["Ir", "4i", 0, 0.5, 0.165]], "relaxed_in": "r²SCAN", "before_relaxation": {"source": "a calculated one from the Alexandria database", "space_group": "P4/mmm", "cell": {"a": 3.853, "c": 11.527}, "sites": [["Fe", "1a", 0, 0, 0], ["Rh", "2g", 0, 0, 0.3326], ["Ir", "1c", 0.5, 0.5, 0], ["Ir", "2e", 0, 0.5, 0.5], ["Ir", "2h", 0.5, 0.5, 0.3324], ["Ir", "4i", 0, 0.5, 0.163]]}}, "run_times": {"relaxation_and_ground_state": ["The learned potential PET-OMat, first guess at the structure, which DFT may not use (12 atoms): 10 s on 4 vCPUs (AMD EPYC).", "Our DFT code, r²SCAN single point, 3 runs (12 atoms): from 17 s (50 k-points, spin-polarised) to 29 s (256 k-points, spin-polarised, light settings) on 4 vCPUs (Intel Xeon), summing to 63 s.", "Our DFT code, r²SCAN single point, 8 runs (spin-polarised): from 9 s (24 atoms, 128 k-points, light settings) to 55 s (24 atoms, 270 k-points) on 16 vCPUs, summing to 3.5 min.", "Our DFT code, r²SCAN relaxation, 3 runs (spin-polarised): from 27 s (12 atoms, 256 k-points, 5 steps) to 82 s (24 atoms, 270 k-points, 4 steps) on 16 vCPUs (Intel Xeon), summing to 3.2 min.", "Our DFT code, r²SCAN single point with band energies (24 atoms, 270 k-points, bands at 120 k-points, spin-polarised): 2.2 min on 16 vCPUs (Intel Xeon).", "Our DFT code, r²SCAN single point with density of states (24 atoms, 72 k-points, 576-point k-mesh for the density of states, spin-polarised): 87 s on 16 vCPUs (Intel Xeon).", "Our DFT code, r²SCAN+SOC single point with density of states (24 atoms, 72 k-points, 576-point k-mesh for the density of states): 7.2 min on 16 vCPUs (Intel Xeon).", "Together these used 4.7 vCPU-hours."]}}